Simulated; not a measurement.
{"formula": "BaSi7N10", "space_group": "Pc", "property": "orbital make-up of the electronic states", "method": {"name": "r²SCAN, with Löwdin's projections of the states", "program": "our DFT code", "known_error": "In our tests on 61 crystals, our DFT code and VASP agreed within 0.05 eV on a centre and 1 point on a share nine times in ten, but another choice of orbitals often changes a share by 10 to 60% of itself, and typically moves a centre by 0.1 eV, or by 0.3 for an early metal's d and 0.7 for a metal's p."}, "notes": ["Our DFT code projects the states on free atoms' orbitals, made orthogonal by Löwdin's method, and our own script averages over energy, so counts and shares are approximate.", "A shell's centre is the mean energy of the middle 80% of its filled states, over all its element's atoms, and its marks are the means around their 10% and 90% points. Its count includes its share of the bonds, so a formally empty shell has one too.", "What a shell has below the lowest energy that is counted, as in the 2s bands of N, O and F, is left out, so its count can be short.", "Energies are from the valence-band top, and states are counted down to −12 eV, or −17 for Ba 5p. A shell may have gaps between its marks, so its centre is a mean and needn't be a level. Weight in a distant band can pull a mark far out, and the centre too.", "The shares of the highest filled and the lowest empty state are means over any states that are degenerate with them. Those within 0.3 eV can differ, since a flatter band nearby can outweigh that state.", "The rest of the states lies in shells that aren't named, such as most elements' outer s, or in no orbital, as between the atoms. Most metals' empty p shells aren't projected on, so their neighbours' counts and shares take in part of that weight.", "The empty d shell of Ba is projected on for the shares, and not for the counts.", "The d shell of Ba is wide enough to take in part of the neighbours' states, so its weight in the filled states can be too high.", "These states are calculated without spin–orbit coupling, which would split Ba 5p.", "The remaining notes are on the crystal's structure and ground state.", "The gap in r²SCAN is typically 20 to 30% too narrow, by our tests."], "values": {"filled_shells": {"Ba 5p": {"electrons_per_atom": 6.0, "centre_eV": -11.76, "lower_mark_eV": -11.9, "upper_mark_eV": -11.6}, "Si 3p": {"electrons_per_atom": 1.1, "centre_eV": -5.01, "lower_mark_eV": -7.8, "upper_mark_eV": -2.3}, "N 2p": {"electrons_per_atom": 4.6, "centre_eV": -3.54, "lower_mark_eV": -7.7, "upper_mark_eV": -0.7}}, "shares_within_0.3_eV_of_the_valence_band_top_percent": {"N 2p": 92, "Si 3p": 3, "Ba 5d": 2, "the rest": 4}, "shares_within_0.3_eV_of_the_conduction_band_bottom_percent": {"Ba 5d": 50, "Si 3p": 26, "N 2p": 4, "the rest": 20}, "shares_of_the_highest_filled_state_percent": {"N 2p": 92, "Si 3p": 2, "Ba 5d": 2, "the rest": 4}, "shares_of_the_lowest_empty_state_percent": {"Ba 5d": 52, "Si 3p": 26, "N 2p": 3, "the rest": 19}}, "structure": {"cell": {"a": 6.872, "b": 6.718, "c": 9.626, "beta": 106.22}, "sites": [["Ba", "2a", 0.0003, 0.0946, 0.0009], ["Si", "2a", 0.1103, 0.3759, 0.3648], ["Si", "2a", 0.2932, 0.3654, 0.6798], ["Si", "2a", 0.4202, 0.0269, 0.3442], ["Si", "2a", 0.476, 0.3713, 0.9851], ["Si", "2a", 0.603, 0.0276, 0.6563], ["Si", "2a", 0.6635, 0.3814, 0.2888], ["Si", "2a", 0.8508, 0.3939, 0.5996], ["N", "2a", 0.0718, 0.3884, 0.5407], ["N", "2a", 0.2154, 0.159, 0.3417], ["N", "2a", 0.2559, 0.4156, 0.8487], ["N", "2a", 0.3914, 0.1325, 0.6964], ["N", "2a", 0.4615, 0.4628, 0.1487], ["N", "2a", 0.5138, 0.1171, 0.0003], ["N", "2a", 0.6379, 0.1307, 0.3071], ["N", "2a", 0.6744, 0.4997, 0.9486], ["N", "2a", 0.801, 0.1677, 0.6546], ["N", "2a", 0.881, 0.4223, 0.2352]], "relaxed_in": "r²SCAN", "starting_structure": "a calculated one from the Materials Project"}, "ground_state": {"method": "r²SCAN", "program": "our DFT code", "energy_above_hull_meV_per_atom": 0, "magnetic_order": "none"}, "notes_on_the_results": {"notes": ["The highest energy at which Ba 5p holds most of the states is −11.58 eV, and the next band begins 1.80 eV above that."]}, "run_times": {"this_property": ["Our DFT code, r²SCAN single point with density of states, 2 runs (36 atoms, 48 k-points, 486-point k-mesh for the density of states): 1.7 to 2.7 min each on 16 vCPUs.", "Of these, the runs added for the analysis of the shells used 27 vCPU-minutes.", "Of these, the runs added for the analysis of the band edges used 43 vCPU-minutes."]}}